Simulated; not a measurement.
{"formula": "BaSr7", "space_group": "P-6m2", "property": "orbital make-up of the electronic states", "method": {"name": "r²SCAN, with Löwdin's projections of the states", "program": "our DFT code", "known_error": "In our tests on 61 crystals, our DFT code and VASP agreed within 0.05 eV on a centre and 1 point on a share nine times in ten, but another choice of orbitals often changes a share by 10 to 60% of itself, and typically moves a centre by 0.1 eV, or by 0.3 for an early metal's d and 0.7 for a metal's p."}, "notes": ["Our DFT code projects the states on free atoms' orbitals, made orthogonal by Löwdin's method, and our own script averages over energy, so counts and shares are approximate."], "caution": "The crystal's structure or ground state is in some doubt; see the notes after the results.", "structure": {"cell": {"a": 8.698, "c": 7.094}, "sites": [["Ba", "1a", 0, 0, 0], ["Sr", "1d", "1/3", "2/3", 0.5], ["Sr", "3j", 0.5005, 0.4995, 0], ["Sr", "3k", 0.8319, 0.1681, 0.5]], "relaxed_in": "r²SCAN", "starting_structure": "a calculated one from the Alexandria database"}, "values": {"filled_shells": null, "shares_at_the_fermi_level_percent": null}, "ground_state": {"method": "r²SCAN", "program": "our DFT code", "energy_above_hull_meV_per_atom": 0, "magnetic_order": "ferromagnetic"}, "notes_on_the_results": {"notes": ["A run for this analysis departs from the ground state's: the energy differs by over 25 meV per atom and a moment differs by 0.60 μB. So one of the two isn't converged, or they are in different states. For that reason its figures, which follow, don't count as the crystal's values. Filled states per atom, of the shells that this analysis covers, with their centre, and in brackets their mean energies around the 10% and the 90% mark: Ba 5p, 6.0 electrons at −14.55 eV (−14.59 to −14.51). Energies are from the Fermi level, and states are counted down to −17 eV. A shell may have gaps between its marks, and a little weight in a distant band can pull either one far out.", "A run for this analysis departs from the ground state's: the energy differs by over 25 meV per atom and a moment differs by 0.60 μB. So one of the two isn't converged, or they are in different states. For that reason its figures, which follow, don't count as the crystal's values. States at the Fermi level, per eV and per atom of each element: Ba 5d 0.667 and Sr 4d 0.563. So the states there are 12% Ba 5d, 71% Sr 4d and 17% in other orbitals. The d shells of Ba and Sr are wide enough to take in part of their neighbours' states, so their shares can be too high. All the states, of both spins, per eV and atom: 0.691 at the Fermi level. Below it they average 1.078 over 0.3 eV and 0.920 over 1.5 eV, and above it 0.482 and 1.390. Within 1.5 eV of the Fermi level, and averaged over about 0.1 eV, that density is highest (2.19) at the upper end of that range. It is lowest (0.36) at +0.10 eV.", "The remaining notes are on the crystal's structure and ground state.", "DFT often gives a metal weak moments that the real one lacks, so this one's may not be real."]}, "run_times": {"this_property": ["Our DFT code, r²SCAN single point with density of states, 8 runs (8 atoms, 810-point k-mesh for the density of states, spin-polarised): from 1.7 min (5×5×5 k-mesh) to 10 min (392 k-points) on 16 vCPUs, summing to 39 min.", "Of these, the runs added for the analysis of the shells (methods run: r²SCAN) used 4.9 vCPU-hours.", "Of these, the runs added for the analysis of the Fermi level (methods run: r²SCAN) used 5.5 vCPU-hours.", "A calculation may also rest on runs that weren't added for it."]}}